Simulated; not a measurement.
{"formula": "C16H18Cu4I4N6", "space_group": "P-1", "property": "Bader charges", "method": {"name": "r²SCAN+rVV10, with Bader's analysis of the density", "program": "our DFT code", "known_error": "In our tests on over 100 crystals, our DFT code's and VASP's mean charges of an element differed by 0.01 e in the median, and by about 0.3 e at most, in perchlorates, where our DFT code's match a calculation with all the electrons."}, "notes": ["Sites are numbered by element in the order of the structure's list, and are given only where an element's atoms differ by 0.05 e or more.", "A Bader charge is not an oxidation state: in a salt it's usually smaller, and in an alloy it also counts how the atoms share the space.", "Our own script averages the atoms' charges, and gives any maximum of the density on a bond between two like atoms of a non-metal or metalloid to those atoms.", "The values leave out spin–orbit coupling.", "The remaining notes are on the crystal's structure and ground state.", "r²SCAN binds monovalent Cu in halides too weakly against divalent Cu and the metal, by 0.3 to 0.5 eV for each Cu atom in our tests against measurement. So it makes the real CuCl, CuBr and CuI unstable, and halides with less Cu too stable.", "r²SCAN+rVV10 puts Cu's and Ag's filled d levels too high, so such a compound's gap is typically 0.6 to 1.1 eV too narrow, and can close."], "values": {"mean_charges_e": {"Cu": 0.55, "C": 0.28, "N": -0.98, "H": 0.07, "I": -0.49}, "charges_of_unlike_sites_e": {"Cu1": 0.47, "Cu2": 0.63, "C1": 0.95, "C2": 0.04, "C3": 0.01, "C4": 0.01, "C5": 0.6, "C6": 0.59, "C7": 0.01, "C8": 0.01, "N1": -1.38, "N2": -0.78, "N3": -0.78, "H1": 0.06, "H2": 0.1, "H3": 0.12, "H4": 0.02, "H5": 0.03, "H6": 0.04, "H7": 0.11, "H8": 0.06, "H9": 0.05, "I1": -0.44, "I2": -0.53}, "mean_basin_volumes_Å3": {"Cu": 13.6, "C": 8.8, "N": 14.3, "H": 6.2, "I": 47.7}}, "structure": {"cell": {"a": 7.651, "b": 7.549, "c": 11.117, "alpha": 104.32, "beta": 104.78, "gamma": 96.83}, "sites": [["Cu", "2i", 0.0096, 0.4228, 0.0908], ["Cu", "2i", 0.1345, 0.7925, 0.209], ["C", "2i", 0.1565, 0.1192, 0.4471], ["C", "2i", 0.1765, 0.2811, 0.5537], ["C", "2i", 0.2189, 0.7431, 0.7435], ["C", "2i", 0.2787, 0.8704, 0.6678], ["C", "2i", 0.2931, 0.8353, 0.8856], ["C", "2i", 0.4353, 0.9891, 0.1473], ["C", "2i", 0.464, 0.9605, 0.9334], ["C", "2i", 0.4877, 0.9317, 0.7088], ["N", "2i", 0.1405, 0.9913, 0.36], ["N", "2i", 0.2017, 0.7955, 0.9649], ["N", "2i", 0.2742, 0.8722, 0.0969], ["H", "2i", 0.0693, 0.7004, 0.7168], ["H", "2i", 0.1644, 0.4011, 0.5157], ["H", "2i", 0.0717, 0.2619, 0.6027], ["H", "2i", 0.2158, 0.9933, 0.6853], ["H", "2i", 0.2305, 0.7985, 0.5638], ["H", "2i", 0.275, 0.6153, 0.7239], ["H", "2i", 0.3133, 0.3078, 0.6236], ["H", "2i", 0.4488, 0.1882, 0.3216], ["H", "2i", 0.4715, 0.9655, 0.338], ["I", "2i", 0.2128, 0.3296, 0.9268], ["I", "2i", 0.2804, 0.5415, 0.3122]], "relaxed_in": "r²SCAN+rVV10", "starting_structure": "a measured one from the Crystallography Open Database"}, "ground_state": {"method": "r²SCAN+rVV10", "program": "our DFT code", "energy_above_hull_meV_per_atom": 229, "magnetic_order": "none"}, "run_times": {"this_property": ["Our DFT code, r²SCAN+rVV10 single point with Bader charges (48 atoms, 96 k-points): 60 s on 16 vCPUs (AMD EPYC)."]}}